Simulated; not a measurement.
{"formula": "SrF2", "space_group": "Fm-3m", "property": "the optical frequencies, with the atoms that move in each", "method": {"name": "lattice dynamics at Γ, starting from the crystal as relaxed in vdW-DF-cx", "program": "VASP 6.6.1", "run_in": "vdW-DF-cx", "as_run": ["VASP calculated the vibrations at Γ from displacements in vdW-DF-cx, for the relaxed crystal."], "in_general": "The harmonic frequencies at the zone centre of the primitive cell are calculated in the ground state's own method and magnetic order, for a metal or an insulator. They leave out the longitudinal shift, anharmonicity and the rest of the zone, so they can't show that a crystal is stable. Against 15 or more crystals' measurements, r²SCAN's and HSE06's highest frequency was typically 2 or 3% off, more if soft. Our DFT code gives the force constants, or VASP the forces on displaced atoms, from which our own scripts take them. The scripts impose the crystal's symmetry and the acoustic sum rule, and find the modes."}, "notes": ["VASP calculated the vibrations at Γ from displacements in vdW-DF-cx, for the relaxed crystal."], "values": {"lowest_optical_vibration_at_Γ_in_cm⁻¹": 214, "highest_vibration_at_Γ_without_the_longitudinal_shift_in_cm⁻¹": 284}, "structure": {"cell": {"a": 5.792}, "sites": [["Sr", "4a", 0, 0, 0], ["F", "8c", 0.25, 0.25, 0.25]], "relaxed_in": "vdW-DF-cx", "starting_structure": "a measured one from the Crystallography Open Database"}, "notes_on_the_results": {"notes": ["Optical vibrations at Γ in cm⁻¹, each with the element that has the largest share of its kinetic energy: 214 (×3, 70% F), 284 (×3, 100% F). In a polar crystal these are the transverse frequencies.", "Each element's frequency in cm⁻¹, if one of its atoms moved in every primitive cell, all in step, with the other atoms held, as a root mean square over sites and directions: Sr 118 and F 237. The root mean square of all the frequencies at Γ, with the three acoustic ones as zero, is 205 cm⁻¹."]}, "run_times": {"this_calculation": ["VASP, vdW-DF-cx forces in one displaced cell for Γ phonons, 2 runs (3 atoms, 6×6×6 k-mesh): 34 to 41 s each on 16 vCPUs."]}}